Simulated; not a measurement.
{"formula": "Ba2ZnBi2", "space_group": "Ibam", "property": "self-trapping of a carrier as a small polaron", "of": {"carrier": "hole"}, "method": {"name": "r²SCAN+rVV10 supercell at one k-point, searched from several distortions in PBEsol, with the carrier's self-interaction avoided by taking its energy from an orbital of the distorted, neutral cell and its forces from a run with a twentieth of it", "program": "VASP 6.6.1, with our DFT code for the permittivities", "known_error": "In 34 cases in oxides and halides, of which only three were free holes, it agreed with measurement on whether a carrier traps itself."}, "notes": ["A starting distortion around a single atom was calculated for Bi, and for no other element.", "The values leave out spin–orbit coupling.", "The remaining notes are on the crystal's structure and ground state.", "Without spin–orbit coupling, the gap in r²SCAN+rVV10 of a compound of Pb, Bi or Po can be far wider than the real one, as it is in PbTe and Bi₂Te₃.", "With spin–orbit coupling a gap in r²SCAN+rVV10 is usually too narrow, so it needn't be nearer the real one than the gap without."], "structure": {"cell": {"a": 7.299, "b": 14.372, "c": 7.096}, "sites": [["Ba", "8j", 0.207, 0.3647, 0], ["Zn", "4a", 0, 0, 0.25], ["Bi", "8j", 0.2088, 0.1129, 0]], "relaxed_in": "r²SCAN+rVV10", "starting_structure": "a measured one from the Crystallography Open Database"}, "values": {"trapping_energy_eV": 0.0}, "ground_state": {"method": "r²SCAN+rVV10", "program": "our DFT code", "energy_above_hull_meV_per_atom": 0, "magnetic_order": "none"}, "notes_on_the_results": {"notes": ["The supercell has 50 atoms, and its images lie 13.4 Å apart. In that cell, at one mean-value k-point, away from Γ, VASP relaxed one starting distortion with PBEsol, in which it never bound the hole, and then that one with r²SCAN+rVV10. In r²SCAN+rVV10, at that k-point, the undistorted cell's highest filled orbital is 87% on Bi and 8% on Ba, counting only what lies within spheres about the atoms.", "No self-trapped hole was found. From the likeliest starting structure it spread too far to count as localised in both functionals, even when the forces that it exerts on the atoms were artificially increased. So the trapping energy is given as 0. A large polaron, wider than the cell, isn't ruled out.", "The remaining notes are on the crystal's structure and ground state.", "Spin–orbit coupling takes the ground state's density of states at the Fermi level from 0.00 to 0.07 per eV per atom."]}, "run_times": {"this_property": ["Our DFT code, r²SCAN single point, 2 runs (10 atoms): 9 s (32 k-points) and 12 s (120 k-points) on 4 vCPUs (AMD EPYC).", "Our DFT code, r²SCAN single point with band energies (10 atoms, 72 k-points, bands at 80 k-points): 10 s on 16 vCPUs (AMD EPYC).", "Our DFT code, r²SCAN single point with band energies (10 atoms, 72 k-points, bands at 22 k-points): 17 s on 4 vCPUs (AMD EPYC).", "Our DFT code, r²SCAN DFPT Γ-point phonons, permittivity and Born charges with their ground state (10 atoms, 120 k-points, 7×7×7 k-mesh for the density and further k-points of its own for the field's response): 11 s on one H100 GPU."]}}